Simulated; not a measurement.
{"formula": "Cr2TiO8", "space_group": "C2/c", "property": "infrared spectrum", "method": {"name": "r²SCAN+rVV10, from the harmonic vibrations at Γ and the Born charges, with the response to a field in r²SCAN", "program": "dft", "known_error": "In our tests of r²SCAN on 200 measured infrared and Raman lines of 41 crystals, half of the frequencies were within 1.6% and nine in ten within 7%, soft ones worst, but no intensity was compared with a measurement."}, "notes": ["By symmetry, the optical modes are 16Ag + 17Bg, seen in Raman spectra alone; and 15Au + 15Bu, seen in infrared spectra alone.", "Only a few kinds of bond are examined in naming a mode's motion, so it may also stretch others.", "The lines are at their harmonic, transverse frequencies. Stability away from Γ wasn't calculated. Intensities are areas, averaged over directions and for a mole of the formula as it's written. A relative one has the largest as 100, and is null where symmetry forbids the line. Brackets give the direction of the field that is absorbed. Only the main shares of the kinetic energy are given.", "The remaining notes are on the crystal's structure and ground state.", "In a chromate or an alkali metal's vanadate, the gap in r²SCAN+rVV10 can be too wide, as four were by 15 to 23% in our tests."], "structure": {"cell": {"a": 13.243, "b": 6.523, "c": 9.57, "beta": 133.04}, "sites": [["Cr", "8f", 0.0881, 0.2486, 0.0346], ["Ti", "4e", 0, 1.02, 0.25], ["O", "8f", 0.0647, 0.2306, 0.6801], ["O", "8f", 0.0809, 0.2025, 0.2037], ["O", "8f", 0.1614, 0.056, 1.0136], ["O", "8f", 0.1547, 0.4627, 0.067]], "relaxed_in": "r²SCAN+rVV10", "starting_structure": "a calculated one from the Alexandria database"}, "values": {"infrared_active_lines": 30, "strongest_line_cm-1": 754, "its_intensity_km_per_mol": 3479, "total_intensity_km_per_mol": 11366, "highest_polar_longitudinal_frequency_cm-1": 1104, "lines": [{"frequency_cm-1": 63, "symmetry": "Bg", "relative_intensity": null, "raman_active": true, "kinetic_energy": "O 48%, Cr 36%, Ti 16%", "motion": "shifts CrO₄ groups"}, {"frequency_cm-1": 77, "symmetry": "Bu (⊥ b)", "relative_intensity": 3, "raman_active": false, "kinetic_energy": "O 44%, Cr 33%, Ti 23%", "motion": "shifts CrO₄ groups"}, {"frequency_cm-1": 77, "symmetry": "Bg", "relative_intensity": null, "raman_active": true, "kinetic_energy": "O 50%, Ti 34%, Cr 16%"}, {"frequency_cm-1": 79, "symmetry": "Ag", "relative_intensity": null, "raman_active": true, "kinetic_energy": "O 56%, Cr 29%, Ti 15%"}, {"frequency_cm-1": 94, "symmetry": "Ag", "relative_intensity": null, "raman_active": true, "kinetic_energy": "O 53%, Cr 32%, Ti 15%", "motion": "shifts CrO₄ groups"}, {"frequency_cm-1": 106, "symmetry": "Au (∥ b)", "relative_intensity": 0, "raman_active": false, "kinetic_energy": "Cr 49%, O 47%", "motion": "shifts CrO₄ groups"}, {"frequency_cm-1": 107, "symmetry": "Bg", "relative_intensity": null, "raman_active": true, "kinetic_energy": "O 71%, Cr 29%", "motion": "shifts CrO₄ groups"}, {"frequency_cm-1": 109, "symmetry": "Bu (⊥ b)", "relative_intensity": 0, "raman_active": false, "kinetic_energy": "O 96%", "motion": "turns CrO₄ groups"}, {"frequency_cm-1": 140, "symmetry": "Ag", "relative_intensity": null, "raman_active": true, "kinetic_energy": "O 60%, Cr 38%", "motion": "shifts CrO₄ groups"}, {"frequency_cm-1": 145, "symmetry": "Au (∥ b)", "relative_intensity": 0, "raman_active": false, "kinetic_energy": "O 98%", "motion": "turns CrO₄ groups"}, {"frequency_cm-1": 146, "symmetry": "Bg", "relative_intensity": null, "raman_active": true, "kinetic_energy": "O 45%, Cr 33%, Ti 22%"}, {"frequency_cm-1": 170, "symmetry": "Bg", "relative_intensity": null, "raman_active": true, "kinetic_energy": "O 89%", "motion": "turns CrO₄ groups"}, {"frequency_cm-1": 180, "symmetry": "Ag", "relative_intensity": null, "raman_active": true, "kinetic_energy": "O 80%, Cr 20%", "motion": "turns CrO₄ groups"}, {"frequency_cm-1": 187, "symmetry": "Au (∥ b)", "relative_intensity": 0, "raman_active": false, "kinetic_energy": "O 76%, Cr 22%"}, {"frequency_cm-1": 192, "symmetry": "Bu (⊥ b)", "relative_intensity": 2, "raman_active": false, "kinetic_energy": "O 79%", "motion": "turns CrO₄ groups"}, {"frequency_cm-1": 196, "symmetry": "Bg", "relative_intensity": null, "raman_active": true, "kinetic_energy": "O 81%, Cr 18%", "motion": "turns CrO₄ groups"}, {"frequency_cm-1": 209, "symmetry": "Au (∥ b)", "relative_intensity": 0, "raman_active": false, "kinetic_energy": "O 68%, Cr 22%"}, {"frequency_cm-1": 221, "symmetry": "Ag", "relative_intensity": null, "raman_active": true, "kinetic_energy": "O 79%", "motion": "turns CrO₄ groups"}, {"frequency_cm-1": 223, "symmetry": "Bu (⊥ b)", "relative_intensity": 21, "raman_active": false, "kinetic_energy": "O 74%, Ti 25%", "motion": "turns CrO₄ groups"}, {"frequency_cm-1": 243, "symmetry": "Bg", "relative_intensity": null, "raman_active": true, "kinetic_energy": "O 63%, Ti 33%"}, {"frequency_cm-1": 254, "symmetry": "Ag", "relative_intensity": null, "raman_active": true, "kinetic_energy": "O 62%, Cr 34%"}, {"frequency_cm-1": 268, "symmetry": "Bu (⊥ b)", "relative_intensity": 8, "raman_active": false, "kinetic_energy": "O 66%, Cr 18%, Ti 17%"}, {"frequency_cm-1": 269, "symmetry": "Au (∥ b)", "relative_intensity": 0, "raman_active": false, "kinetic_energy": "O 91%", "motion": "turns CrO₄ groups"}, {"frequency_cm-1": 270, "symmetry": "Ag", "relative_intensity": null, "raman_active": true, "kinetic_energy": "O 75%, Ti 22%"}, {"frequency_cm-1": 277, "symmetry": "Bu (⊥ b)", "relative_intensity": 4, "raman_active": false, "kinetic_energy": "O 62%, Cr 22%, Ti 16%", "motion": "bends CrO₄ groups"}, {"frequency_cm-1": 307, "symmetry": "Bg", "relative_intensity": null, "raman_active": true, "kinetic_energy": "O 93%", "motion": "bends CrO₄ groups"}, {"frequency_cm-1": 309, "symmetry": "Ag", "relative_intensity": null, "raman_active": true, "kinetic_energy": "O 92%", "motion": "bends CrO₄ groups"}, {"frequency_cm-1": 312, "symmetry": "Au (∥ b)", "relative_intensity": 3, "raman_active": false, "kinetic_energy": "O 73%", "motion": "bends CrO₄ groups"}, {"frequency_cm-1": 328, "symmetry": "Bu (⊥ b)", "relative_intensity": 0, "raman_active": false, "kinetic_energy": "O 87%", "motion": "bends CrO₄ groups"}, {"frequency_cm-1": 331, "symmetry": "Au (∥ b)", "relative_intensity": 0, "raman_active": false, "kinetic_energy": "O 81%", "motion": "bends CrO₄ groups"}, {"frequency_cm-1": 356, "symmetry": "Bg", "relative_intensity": null, "raman_active": true, "kinetic_energy": "O 77%", "motion": "bends CrO₄ groups"}, {"frequency_cm-1": 362, "symmetry": "Bu (⊥ b)", "relative_intensity": 1, "raman_active": false, "kinetic_energy": "O 76%, Ti 18%", "motion": "bends CrO₄ groups"}, {"frequency_cm-1": 366, "symmetry": "Bg", "relative_intensity": null, "raman_active": true, "kinetic_energy": "O 83%", "motion": "bends CrO₄ groups"}, {"frequency_cm-1": 372, "symmetry": "Au (∥ b)", "relative_intensity": 0, "raman_active": false, "kinetic_energy": "O 85%", "motion": "bends CrO₄ groups"}, {"frequency_cm-1": 383, "symmetry": "Ag", "relative_intensity": null, "raman_active": true, "kinetic_energy": "O 90%", "motion": "bends CrO₄ groups"}, {"frequency_cm-1": 396, "symmetry": "Bu (⊥ b)", "relative_intensity": 30, "raman_active": false, "kinetic_energy": "O 68%, Ti 26%", "motion": "stretches Ti–O"}, {"frequency_cm-1": 400, "symmetry": "Bg", "relative_intensity": null, "raman_active": true, "kinetic_energy": "O 79%, Ti 19%", "motion": "bends CrO₄ groups"}, {"frequency_cm-1": 409, "symmetry": "Ag", "relative_intensity": null, "raman_active": true, "kinetic_energy": "O 89%", "motion": "bends CrO₄ groups"}, {"frequency_cm-1": 410, "symmetry": "Au (∥ b)", "relative_intensity": 0, "raman_active": false, "kinetic_energy": "O 64%, Ti 21%, Cr 15%", "motion": "bends CrO₄ groups"}, {"frequency_cm-1": 423, "symmetry": "Bu (⊥ b)", "relative_intensity": 68, "raman_active": false, "kinetic_energy": "O 93%", "motion": "bends CrO₄ groups"}, {"frequency_cm-1": 450, "symmetry": "Ag", "relative_intensity": null, "raman_active": true, "kinetic_energy": "O 82%, Ti 17%", "motion": "stretches Ti–O"}, {"frequency_cm-1": 450, "symmetry": "Bg", "relative_intensity": null, "raman_active": true, "kinetic_energy": "O 63%, Ti 23%", "motion": "bends CrO₄ groups"}, {"frequency_cm-1": 519, "symmetry": "Au (∥ b)", "relative_intensity": 4, "raman_active": false, "kinetic_energy": "O 67%, Cr 17%, Ti 15%"}, {"frequency_cm-1": 537, "symmetry": "Bu (⊥ b)", "relative_intensity": 5, "raman_active": false, "kinetic_energy": "O 63%, Cr 21%, Ti 17%", "motion": "bends CrO₄ groups"}, {"frequency_cm-1": 544, "symmetry": "Bg", "relative_intensity": null, "raman_active": true, "kinetic_energy": "O 59%, Ti 22%, Cr 18%", "motion": "bends CrO₄ groups"}, {"frequency_cm-1": 560, "symmetry": "Au (∥ b)", "relative_intensity": 10, "raman_active": false, "kinetic_energy": "O 91%", "motion": "bends CrO₄ groups"}, {"frequency_cm-1": 578, "symmetry": "Ag", "relative_intensity": null, "raman_active": true, "kinetic_energy": "O 73%, Cr 20%", "motion": "bends CrO₄ groups"}, {"frequency_cm-1": 754, "symmetry": "Bu (⊥ b)", "relative_intensity": 100, "raman_active": false, "kinetic_energy": "O 70%, Cr 27%", "motion": "stretches Cr–O antisymmetrically"}, {"frequency_cm-1": 771, "symmetry": "Bg", "relative_intensity": null, "raman_active": true, "kinetic_energy": "O 71%, Cr 24%", "motion": "stretches Cr–O antisymmetrically"}, {"frequency_cm-1": 802, "symmetry": "Ag", "relative_intensity": null, "raman_active": true, "kinetic_energy": "O 71%, Cr 28%", "motion": "stretches Cr–O antisymmetrically"}, {"frequency_cm-1": 843, "symmetry": "Bu (⊥ b)", "relative_intensity": 5, "raman_active": false, "kinetic_energy": "O 77%, Cr 22%", "motion": "stretches Cr–O antisymmetrically"}, {"frequency_cm-1": 844, "symmetry": "Au (∥ b)", "relative_intensity": 17, "raman_active": false, "kinetic_energy": "O 78%, Cr 21%", "motion": "stretches Cr–O"}, {"frequency_cm-1": 859, "symmetry": "Bg", "relative_intensity": null, "raman_active": true, "kinetic_energy": "O 75%, Cr 22%", "motion": "stretches Cr–O"}, {"frequency_cm-1": 859, "symmetry": "Ag", "relative_intensity": null, "raman_active": true, "kinetic_energy": "O 82%, Cr 17%", "motion": "stretches Cr–O"}, {"frequency_cm-1": 915, "symmetry": "Au (∥ b)", "relative_intensity": 8, "raman_active": false, "kinetic_energy": "O 86%", "motion": "stretches Cr–O"}, {"frequency_cm-1": 943, "symmetry": "Bu (⊥ b)", "relative_intensity": 13, "raman_active": false, "kinetic_energy": "O 82%, Cr 17%", "motion": "stretches Cr–O"}, {"frequency_cm-1": 943, "symmetry": "Bg", "relative_intensity": null, "raman_active": true, "kinetic_energy": "O 83%, Cr 17%", "motion": "stretches Cr–O"}, {"frequency_cm-1": 945, "symmetry": "Ag", "relative_intensity": null, "raman_active": true, "kinetic_energy": "O 84%, Cr 15%", "motion": "stretches Cr–O"}, {"frequency_cm-1": 972, "symmetry": "Au (∥ b)", "relative_intensity": 1, "raman_active": false, "kinetic_energy": "O 76%, Cr 24%", "motion": "stretches Cr–O antisymmetrically"}, {"frequency_cm-1": 1068, "symmetry": "Ag", "relative_intensity": null, "raman_active": true, "kinetic_energy": "O 71%, Cr 29%", "motion": "stretches Cr–O antisymmetrically"}, {"frequency_cm-1": 1071, "symmetry": "Bu (⊥ b)", "relative_intensity": 5, "raman_active": false, "kinetic_energy": "O 73%, Cr 27%", "motion": "stretches Cr–O antisymmetrically"}, {"frequency_cm-1": 1073, "symmetry": "Au (∥ b)", "relative_intensity": 16, "raman_active": false, "kinetic_energy": "O 72%, Cr 28%", "motion": "stretches Cr–O antisymmetrically"}, {"frequency_cm-1": 1074, "symmetry": "Bg", "relative_intensity": null, "raman_active": true, "kinetic_energy": "O 71%, Cr 28%", "motion": "stretches Cr–O antisymmetrically"}]}, "ground_state": {"method": "r²SCAN+rVV10", "program": "dft", "energy_above_hull_meV_per_atom": 92, "magnetic_order": "none"}, "notes_on_the_results": {"notes": ["The Born charges, as means over directions and each element's atoms, are 3.56 for Cr, 5.18 for Ti and −1.54 for O. A line's dipole needn't follow from the mean Born charges, since their principal values run from 2.22 to 5.18 for Cr, from 2.57 to 8.72 for Ti and from −6.26 to −0.30 for O."]}, "run_times": {"this_property": ["r²SCAN+rVV10 finite-difference Γ-point phonons with their ground state (22 atoms, 48 k-points): 3.2 min on 16 vCPUs (Intel Xeon).", "r²SCAN DFPT permittivity and Born charges with their ground state (22 atoms, 48 k-points, further k-points of its own for the field's response): 24 s on 16 vCPUs (Intel Xeon).", "Together these used 58 vCPU-minutes."]}}